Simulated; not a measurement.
{"series": "the dangling bonds of one stack, in a stack of HfO₂ on GaAs(110)", "what_changes": "its site", "about": "These values are gathered from the members' own records, and the series may have further members that aren't given here. A pair of members is compared in the methods that have both. The methods disagree on it if two put it in opposite orders, each by more than any stated margin, and it's otherwise too close to tell if one is within that margin. Signs are counted likewise. A percentage is null where the mean size is within the margin. Agreement between methods doesn't show that they're right.", "quantities": [{"quantity": "the formation energy of charge −1, in eV, from the site with its H, with atoms exchanged with their elements and the Fermi level at the valence edge of GaAs", "methods_and_checks": ["Plane-wave PAW DFT, with waves that fade out about a cutoff of 510 eV and end at 561, the one k-point (¼, ¼, ¼) and 0.01 eV of Gaussian smearing. The meta-GGA r²SCAN and the screened hybrid HSE06 each relaxed all the atoms, at a fixed lattice. Each cell is a periodic stack of 200 to 350 atoms or so, and a charge's images are corrected for in a model of layered dielectrics. Each charge has the lowest form that a search found near that site with the charge kept at the defect. Where a level lies outside the stack's gap, one of its charges is only metastable, and may lie several eV over a form that gives its carrier to the bands. A layer's band edges are calculated apart, in the same functional on a k-mesh, and lined up by the potential at its inner atoms. They are the bulk material's, and lack a thin layer's confinement, though a monolayer's are those of the lone sheet. A crystal's have r²SCAN's shift from spin–orbit coupling, which nothing else has, and a glass's lie in the tails of its bands. Against 10 measured levels of dangling bonds at Si and SiC under SiO₂, HSE06 was 0.58 eV off on average (28% of the gap). That failed our check, as it did no better between like cases than predicting no change. On Si its +1/0 levels were on average 0.31 eV too low (28%), and its 0/−1 levels 0.13 eV too high (12%). On SiC those of a C adatom over a second-layer C, which may not be the measured centre, were 2.01 eV too high (62%). Against 46 measured levels of main-group defects in bulk crystals, placed in the middle of such stacks' channels, HSE06 gave a value for 43, and was 0.13 eV off on average (7% of the gap). That missed our marks, but beat predicting no change between like cases. Against 24 measured levels of transition metals placed likewise, HSE06 was 0.18 eV off on average (13% of the gap). That passed our check. Against 9 measured levels in insulators, which are less surely assigned, HSE06 gave a value for 7, and was 0.54 eV off on average (8% of the insulator's calculated gap), mostly too low. That missed our marks, but beat predicting no change between like cases. Against 36 measured valence offsets at insulators, HSE06 was 0.73 eV off on average (36% of their size), mostly too low. That missed our marks, but beat predicting no change between like cases. HSE06's isotropic hyperfine couplings were a median of 22% from 9 measured ones. That missed our marks, but beat predicting no change between like cases. On HfO₂ on GaAs(110): Its faces' As was allowed to bond to the film's metal but not to O, which sets a large dipole. One As atom there is threefold. In HSE06 the film's bands, and probably its defects' levels with them, lie 1.1 eV lower against the channel than on a cation-terminated (001) face, and the barrier for electrons is 1.0 eV in place of 2.1."], "members": [{"member": "a dangling bond on As, backed by three Ga, 0.9 Å into the GaAs from interface 1, the upper (110) face of GaAs under HfO₂ (at H101)", "HSE06": 0.13, "HISS": 0.33, "r²SCAN": -0.09}, {"member": "a dangling bond on As, backed by three Ga, 1.1 Å into the GaAs from interface 2, the lower (110) face of GaAs under HfO₂ (at H110)", "HSE06": 0.86, "HISS": 1.14, "r²SCAN": 0.59}, {"member": "a dangling bond on Ga, backed by three As, 0.9 Å into the GaAs from interface 1, the upper (110) face of GaAs under HfO₂ (at H103)", "HSE06": 1.91, "HISS": 2.29, "r²SCAN": 1.66}, {"member": "a dangling bond on Ga, backed by three As, 0.9 Å into the GaAs from interface 2, the lower (110) face of GaAs under HfO₂ (at H104)", "HSE06": 1.91, "HISS": 2.3, "r²SCAN": 1.66}], "agreement": {"margin": 0.05, "all methods": {"on_each_member's_sign": {"agree": 3, "disagree": 1}, "on_each_pair's_order": {"agree": 5, "disagree": 0, "too_close_to_tell": 1}}, "HISS against HSE06": {"on_each_member's_sign": {"agree": 4, "disagree": 0}, "on_each_pair's_order": {"agree": 5, "disagree": 0, "too_close_to_tell": 1}, "mean_difference": 0.312, "mean_absolute_difference_as_percent_of_the_mean_size": 26.0, "mean_absolute_difference_in_changes_between_members_as_percent_of_their_mean_size": 10.5}, "r²SCAN against HSE06": {"on_each_member's_sign": {"agree": 3, "disagree": 1}, "on_each_pair's_order": {"agree": 5, "disagree": 0, "too_close_to_tell": 1}, "mean_difference": -0.247, "mean_absolute_difference_as_percent_of_the_mean_size": 20.6, "mean_absolute_difference_in_changes_between_members_as_percent_of_their_mean_size": 2.3}}}, {"quantity": "the level +1/0, in eV over the valence edge of GaAs", "methods_and_checks": ["Plane-wave PAW DFT, with waves that fade out about a cutoff of 510 eV and end at 561, the one k-point (¼, ¼, ¼) and 0.01 eV of Gaussian smearing. The meta-GGA r²SCAN and the screened hybrid HSE06 each relaxed all the atoms, at a fixed lattice. Each cell is a periodic stack of 200 to 350 atoms or so, and a charge's images are corrected for in a model of layered dielectrics. Each charge has the lowest form that a search found near that site with the charge kept at the defect. Where a level lies outside the stack's gap, one of its charges is only metastable, and may lie several eV over a form that gives its carrier to the bands. A layer's band edges are calculated apart, in the same functional on a k-mesh, and lined up by the potential at its inner atoms. They are the bulk material's, and lack a thin layer's confinement, though a monolayer's are those of the lone sheet. A crystal's have r²SCAN's shift from spin–orbit coupling, which nothing else has, and a glass's lie in the tails of its bands. Against 10 measured levels of dangling bonds at Si and SiC under SiO₂, HSE06 was 0.58 eV off on average (28% of the gap). That failed our check, as it did no better between like cases than predicting no change. On Si its +1/0 levels were on average 0.31 eV too low (28%), and its 0/−1 levels 0.13 eV too high (12%). On SiC those of a C adatom over a second-layer C, which may not be the measured centre, were 2.01 eV too high (62%). Against 46 measured levels of main-group defects in bulk crystals, placed in the middle of such stacks' channels, HSE06 gave a value for 43, and was 0.13 eV off on average (7% of the gap). That missed our marks, but beat predicting no change between like cases. Against 24 measured levels of transition metals placed likewise, HSE06 was 0.18 eV off on average (13% of the gap). That passed our check. Against 9 measured levels in insulators, which are less surely assigned, HSE06 gave a value for 7, and was 0.54 eV off on average (8% of the insulator's calculated gap), mostly too low. That missed our marks, but beat predicting no change between like cases. Against 36 measured valence offsets at insulators, HSE06 was 0.73 eV off on average (36% of their size), mostly too low. That missed our marks, but beat predicting no change between like cases. HSE06's isotropic hyperfine couplings were a median of 22% from 9 measured ones. That missed our marks, but beat predicting no change between like cases. On HfO₂ on GaAs(110): Its faces' As was allowed to bond to the film's metal but not to O, which sets a large dipole. One As atom there is threefold. In HSE06 the film's bands, and probably its defects' levels with them, lie 1.1 eV lower against the channel than on a cation-terminated (001) face, and the barrier for electrons is 1.0 eV in place of 2.1."], "members": [{"member": "a dangling bond on As, backed by three Ga, 1.1 Å into the GaAs from interface 2, the lower (110) face of GaAs under HfO₂ (at H110)", "HSE06": -0.59, "HISS": -0.61, "TASK": -0.85, "r²SCAN": -0.87}, {"member": "a dangling bond on Ga, backed by three As, 0.9 Å into the GaAs from interface 1, the upper (110) face of GaAs under HfO₂ (at H103)", "HSE06": 1.03, "HISS": 1.22, "TASK": 0.87, "r²SCAN": 0.72}, {"member": "a dangling bond on Ga, backed by three As, 0.9 Å into the GaAs from interface 2, the lower (110) face of GaAs under HfO₂ (at H104)", "HSE06": 1.12, "HISS": 1.32, "TASK": 0.96, "r²SCAN": 0.81}], "agreement": {"margin": 0.05, "HISS against HSE06": {"on_each_member's_sign": {"agree": 3, "disagree": 0}, "on_each_pair's_order": {"agree": 3, "disagree": 0}, "mean_difference": 0.123, "mean_absolute_difference_as_percent_of_the_mean_size": 15.0, "mean_absolute_difference_in_changes_between_members_as_percent_of_their_mean_size": 12.9}, "TASK against HSE06": {"on_each_member's_sign": {"agree": 3, "disagree": 0}, "on_each_pair's_order": {"agree": 3, "disagree": 0}, "mean_difference": -0.193, "mean_absolute_difference_as_percent_of_the_mean_size": 21.2, "mean_absolute_difference_in_changes_between_members_as_percent_of_their_mean_size": 5.8}, "r²SCAN against HSE06": {"on_each_member's_sign": {"agree": 3, "disagree": 0}, "on_each_pair's_order": {"agree": 3, "disagree": 0}, "mean_difference": -0.3, "mean_absolute_difference_as_percent_of_the_mean_size": 32.8, "mean_absolute_difference_in_changes_between_members_as_percent_of_their_mean_size": 1.8}}}, {"quantity": "the level 0/−1, in eV over the valence edge of GaAs", "methods_and_checks": ["Plane-wave PAW DFT, with waves that fade out about a cutoff of 510 eV and end at 561, the one k-point (¼, ¼, ¼) and 0.01 eV of Gaussian smearing. The meta-GGA r²SCAN and the screened hybrid HSE06 each relaxed all the atoms, at a fixed lattice. Each cell is a periodic stack of 200 to 350 atoms or so, and a charge's images are corrected for in a model of layered dielectrics. Each charge has the lowest form that a search found near that site with the charge kept at the defect. Where a level lies outside the stack's gap, one of its charges is only metastable, and may lie several eV over a form that gives its carrier to the bands. A layer's band edges are calculated apart, in the same functional on a k-mesh, and lined up by the potential at its inner atoms. They are the bulk material's, and lack a thin layer's confinement, though a monolayer's are those of the lone sheet. A crystal's have r²SCAN's shift from spin–orbit coupling, which nothing else has, and a glass's lie in the tails of its bands. Against 10 measured levels of dangling bonds at Si and SiC under SiO₂, HSE06 was 0.58 eV off on average (28% of the gap). That failed our check, as it did no better between like cases than predicting no change. On Si its +1/0 levels were on average 0.31 eV too low (28%), and its 0/−1 levels 0.13 eV too high (12%). On SiC those of a C adatom over a second-layer C, which may not be the measured centre, were 2.01 eV too high (62%). Against 46 measured levels of main-group defects in bulk crystals, placed in the middle of such stacks' channels, HSE06 gave a value for 43, and was 0.13 eV off on average (7% of the gap). That missed our marks, but beat predicting no change between like cases. Against 24 measured levels of transition metals placed likewise, HSE06 was 0.18 eV off on average (13% of the gap). That passed our check. Against 9 measured levels in insulators, which are less surely assigned, HSE06 gave a value for 7, and was 0.54 eV off on average (8% of the insulator's calculated gap), mostly too low. That missed our marks, but beat predicting no change between like cases. Against 36 measured valence offsets at insulators, HSE06 was 0.73 eV off on average (36% of their size), mostly too low. That missed our marks, but beat predicting no change between like cases. HSE06's isotropic hyperfine couplings were a median of 22% from 9 measured ones. That missed our marks, but beat predicting no change between like cases. On HfO₂ on GaAs(110): Its faces' As was allowed to bond to the film's metal but not to O, which sets a large dipole. One As atom there is threefold. In HSE06 the film's bands, and probably its defects' levels with them, lie 1.1 eV lower against the channel than on a cation-terminated (001) face, and the barrier for electrons is 1.0 eV in place of 2.1."], "members": [{"member": "a dangling bond on As, backed by three Ga, 1.1 Å into the GaAs from interface 2, the lower (110) face of GaAs under HfO₂ (at H110)", "HSE06": 0.12, "HISS": 0.33, "TASK": 0.04, "r²SCAN": -0.07}, {"member": "a dangling bond on Ga, backed by three As, 0.9 Å into the GaAs from interface 1, the upper (110) face of GaAs under HfO₂ (at H103)", "HSE06": 1.08, "HISS": 1.36, "TASK": 1.14, "r²SCAN": 0.84}, {"member": "a dangling bond on Ga, backed by three As, 0.9 Å into the GaAs from interface 2, the lower (110) face of GaAs under HfO₂ (at H104)", "HSE06": 1.14, "HISS": 1.41, "TASK": 1.18, "r²SCAN": 0.9}], "agreement": {"margin": 0.05, "HISS against HSE06": {"on_each_member's_sign": {"agree": 3, "disagree": 0}, "on_each_pair's_order": {"agree": 2, "disagree": 0, "too_close_to_tell": 1}, "mean_difference": 0.253, "mean_absolute_difference_as_percent_of_the_mean_size": 32.5, "mean_absolute_difference_in_changes_between_members_as_percent_of_their_mean_size": 6.9}, "TASK against HSE06": {"on_each_member's_sign": {"agree": 2, "disagree": 0, "too_close_to_tell": 1}, "on_each_pair's_order": {"agree": 2, "disagree": 0, "too_close_to_tell": 1}, "mean_difference": 0.00667, "mean_absolute_difference_as_percent_of_the_mean_size": 7.7, "mean_absolute_difference_in_changes_between_members_as_percent_of_their_mean_size": 13.7}, "r²SCAN against HSE06": {"on_each_member's_sign": {"agree": 2, "disagree": 1}, "on_each_pair's_order": {"agree": 3, "disagree": 0}, "mean_difference": -0.223, "mean_absolute_difference_as_percent_of_the_mean_size": 28.6, "mean_absolute_difference_in_changes_between_members_as_percent_of_their_mean_size": 4.9}}}, {"quantity": "the formation energy of charge +1, in eV, from the site with its H, with atoms exchanged with their elements and the Fermi level at the valence edge of GaAs", "methods_and_checks": ["Plane-wave PAW DFT, with waves that fade out about a cutoff of 510 eV and end at 561, the one k-point (¼, ¼, ¼) and 0.01 eV of Gaussian smearing. The meta-GGA r²SCAN and the screened hybrid HSE06 each relaxed all the atoms, at a fixed lattice. Each cell is a periodic stack of 200 to 350 atoms or so, and a charge's images are corrected for in a model of layered dielectrics. Each charge has the lowest form that a search found near that site with the charge kept at the defect. Where a level lies outside the stack's gap, one of its charges is only metastable, and may lie several eV over a form that gives its carrier to the bands. A layer's band edges are calculated apart, in the same functional on a k-mesh, and lined up by the potential at its inner atoms. They are the bulk material's, and lack a thin layer's confinement, though a monolayer's are those of the lone sheet. A crystal's have r²SCAN's shift from spin–orbit coupling, which nothing else has, and a glass's lie in the tails of its bands. Against 10 measured levels of dangling bonds at Si and SiC under SiO₂, HSE06 was 0.58 eV off on average (28% of the gap). That failed our check, as it did no better between like cases than predicting no change. On Si its +1/0 levels were on average 0.31 eV too low (28%), and its 0/−1 levels 0.13 eV too high (12%). On SiC those of a C adatom over a second-layer C, which may not be the measured centre, were 2.01 eV too high (62%). Against 46 measured levels of main-group defects in bulk crystals, placed in the middle of such stacks' channels, HSE06 gave a value for 43, and was 0.13 eV off on average (7% of the gap). That missed our marks, but beat predicting no change between like cases. Against 24 measured levels of transition metals placed likewise, HSE06 was 0.18 eV off on average (13% of the gap). That passed our check. Against 9 measured levels in insulators, which are less surely assigned, HSE06 gave a value for 7, and was 0.54 eV off on average (8% of the insulator's calculated gap), mostly too low. That missed our marks, but beat predicting no change between like cases. Against 36 measured valence offsets at insulators, HSE06 was 0.73 eV off on average (36% of their size), mostly too low. That missed our marks, but beat predicting no change between like cases. HSE06's isotropic hyperfine couplings were a median of 22% from 9 measured ones. That missed our marks, but beat predicting no change between like cases. On HfO₂ on GaAs(110): Its faces' As was allowed to bond to the film's metal but not to O, which sets a large dipole. One As atom there is threefold. In HSE06 the film's bands, and probably its defects' levels with them, lie 1.1 eV lower against the channel than on a cation-terminated (001) face, and the barrier for electrons is 1.0 eV in place of 2.1."], "members": [{"member": "a dangling bond on As, backed by three Ga, 1.1 Å into the GaAs from interface 2, the lower (110) face of GaAs under HfO₂ (at H110)", "HSE06": 1.33, "HISS": 1.43, "r²SCAN": 1.53}, {"member": "a dangling bond on Ga, backed by three As, 0.9 Å into the GaAs from interface 1, the upper (110) face of GaAs under HfO₂ (at H103)", "HSE06": -0.2, "HISS": -0.29, "r²SCAN": 0.1}, {"member": "a dangling bond on Ga, backed by three As, 0.9 Å into the GaAs from interface 2, the lower (110) face of GaAs under HfO₂ (at H104)", "HSE06": -0.34, "HISS": -0.43, "r²SCAN": -0.05}], "agreement": {"margin": 0.05, "all methods": {"on_each_member's_sign": {"agree": 1, "disagree": 1, "too_close_to_tell": 1}, "on_each_pair's_order": {"agree": 3, "disagree": 0}}, "HISS against HSE06": {"on_each_member's_sign": {"agree": 3, "disagree": 0}, "on_each_pair's_order": {"agree": 3, "disagree": 0}, "mean_difference": -0.0267, "mean_absolute_difference_as_percent_of_the_mean_size": 15.0, "mean_absolute_difference_in_changes_between_members_as_percent_of_their_mean_size": 11.4}, "r²SCAN against HSE06": {"on_each_member's_sign": {"agree": 1, "disagree": 1, "too_close_to_tell": 1}, "on_each_pair's_order": {"agree": 3, "disagree": 0}, "mean_difference": 0.263, "mean_absolute_difference_as_percent_of_the_mean_size": 42.2, "mean_absolute_difference_in_changes_between_members_as_percent_of_their_mean_size": 6.0}}}, {"quantity": "the formation energy of charge 0, in eV, from the site with its H, with atoms exchanged with their elements", "methods_and_checks": ["Plane-wave PAW DFT, with waves that fade out about a cutoff of 510 eV and end at 561, the one k-point (¼, ¼, ¼) and 0.01 eV of Gaussian smearing. The meta-GGA r²SCAN and the screened hybrid HSE06 each relaxed all the atoms, at a fixed lattice. Each cell is a periodic stack of 200 to 350 atoms or so, and a charge's images are corrected for in a model of layered dielectrics. Each charge has the lowest form that a search found near that site with the charge kept at the defect. Where a level lies outside the stack's gap, one of its charges is only metastable, and may lie several eV over a form that gives its carrier to the bands. A layer's band edges are calculated apart, in the same functional on a k-mesh, and lined up by the potential at its inner atoms. They are the bulk material's, and lack a thin layer's confinement, though a monolayer's are those of the lone sheet. A crystal's have r²SCAN's shift from spin–orbit coupling, which nothing else has, and a glass's lie in the tails of its bands. Against 10 measured levels of dangling bonds at Si and SiC under SiO₂, HSE06 was 0.58 eV off on average (28% of the gap). That failed our check, as it did no better between like cases than predicting no change. On Si its +1/0 levels were on average 0.31 eV too low (28%), and its 0/−1 levels 0.13 eV too high (12%). On SiC those of a C adatom over a second-layer C, which may not be the measured centre, were 2.01 eV too high (62%). Against 46 measured levels of main-group defects in bulk crystals, placed in the middle of such stacks' channels, HSE06 gave a value for 43, and was 0.13 eV off on average (7% of the gap). That missed our marks, but beat predicting no change between like cases. Against 24 measured levels of transition metals placed likewise, HSE06 was 0.18 eV off on average (13% of the gap). That passed our check. Against 9 measured levels in insulators, which are less surely assigned, HSE06 gave a value for 7, and was 0.54 eV off on average (8% of the insulator's calculated gap), mostly too low. That missed our marks, but beat predicting no change between like cases. Against 36 measured valence offsets at insulators, HSE06 was 0.73 eV off on average (36% of their size), mostly too low. That missed our marks, but beat predicting no change between like cases. HSE06's isotropic hyperfine couplings were a median of 22% from 9 measured ones. That missed our marks, but beat predicting no change between like cases. On HfO₂ on GaAs(110): Its faces' As was allowed to bond to the film's metal but not to O, which sets a large dipole. One As atom there is threefold. In HSE06 the film's bands, and probably its defects' levels with them, lie 1.1 eV lower against the channel than on a cation-terminated (001) face, and the barrier for electrons is 1.0 eV in place of 2.1."], "members": [{"member": "a dangling bond on As, backed by three Ga, 1.1 Å into the GaAs from interface 2, the lower (110) face of GaAs under HfO₂ (at H110)", "HSE06": 0.74, "HISS": 0.81, "r²SCAN": 0.66}, {"member": "a dangling bond on Ga, backed by three As, 0.9 Å into the GaAs from interface 1, the upper (110) face of GaAs under HfO₂ (at H103)", "HSE06": 0.83, "HISS": 0.93, "r²SCAN": 0.82}, {"member": "a dangling bond on Ga, backed by three As, 0.9 Å into the GaAs from interface 2, the lower (110) face of GaAs under HfO₂ (at H104)", "HSE06": 0.77, "HISS": 0.89, "r²SCAN": 0.76}], "agreement": {"margin": 0.05, "all methods": {"on_each_member's_sign": {"agree": 3, "disagree": 0}, "on_each_pair's_order": {"agree": 1, "disagree": 0, "too_close_to_tell": 2}}, "HISS against HSE06": {"on_each_member's_sign": {"agree": 3, "disagree": 0}, "on_each_pair's_order": {"agree": 1, "disagree": 0, "too_close_to_tell": 2}, "mean_difference": 0.0967, "mean_absolute_difference_as_percent_of_the_mean_size": 12.4, "mean_absolute_difference_in_changes_between_members_as_percent_of_their_mean_size": 55.6}, "r²SCAN against HSE06": {"on_each_member's_sign": {"agree": 3, "disagree": 0}, "on_each_pair's_order": {"agree": 2, "disagree": 0, "too_close_to_tell": 1}, "mean_difference": -0.0333, "mean_absolute_difference_as_percent_of_the_mean_size": 4.3, "mean_absolute_difference_in_changes_between_members_as_percent_of_their_mean_size": 77.8}}}]}